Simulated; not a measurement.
{"formula": "Sb2OSeS", "space_group": "C2/m", "property": "Seebeck coefficient against doping and temperature", "of": {"carriers": "electrons"}, "method": {"name": "Boltzmann equation at a constant relaxation time, on r²SCAN's bands with spin–orbit coupling and without rVV10", "program": "The DFT code and BoltzTraP2 26.3.1", "known_error": "In our only tests with gaps over 1 eV in r²SCAN, on three oxides and TiCoSb, whose gaps reach 2.2 eV, it fell short of all 14 measured coefficients, typically by a third. Our checks add no k-points between the lines that a note describes, so a value can occasionally be off by several times what they show, above all where many bands cross near an edge, as in a supercell."}, "notes": ["Each mass is that of one parabolic band with as many electrons and the same conductivity or Seebeck coefficient. Those are of the electrons alone, and count the undoped crystal's own among them.", "While one sign of carrier conducts, the coefficient depends on how the relaxation time changes with energy, and not on its length. The second set of values has scattering in proportion to the density of states, which in doped crystals missed measurements by more, nearly always falling short, and sometimes had the wrong sign.", "The highest power factor is sought among the dopings of 10¹⁷ to 10²¹ per cm³ that give the coefficient the carriers' own sign, and leave the Fermi level within 0.5 eV of the gap.", "Doping only moves the Fermi level in the static crystal's bands, which is crude at 10²¹ per cm³. Phonon drag and polarons are left out, and whether the crystal can be so doped or so heated isn't calculated.", "The remaining notes are on the crystal's structure and ground state.", "The gap in r²SCAN+rVV10 is typically 20 to 30% too narrow, by our tests."], "caution": "Some of these results are doubtful; see the notes after them.", "values": {"net_doping_per_cm3": [1e+18, 1e+19, 1e+20, 1e+21], "seebeck_coefficient_microvolt_per_K": {"300 K": [-465, -275, -122, -18], "600 K": [-572, -375, -189, -38], "900 K": [-613, -422, -229, -59]}, "seebeck_coefficient_with_scattering_by_density_of_states_microvolt_per_K": {"300 K": [-378, -190, -75, -16], "600 K": [-504, -310, -148, -28], "900 K": [-572, -378, -197, -39]}, "seebeck_coefficient_by_axis_microvolt_per_K": {"best conducting": {"300 K": [-470, -280, -125, -16], "600 K": [-575, -378, -191, -34], "900 K": [-617, -423, -228, -52]}, "second": {"300 K": [-446, -256, -106, -35], "600 K": [-559, -363, -184, -75], "900 K": [-604, -432, -245, -116]}, "third": {"300 K": [-387, -192, -18, -40], "600 K": [-472, -275, -96, -111], "900 K": [-417, -345, -170, -163]}}, "conductivity_over_relaxation_time_1e18_per_ohm_m_s": {"300 K": [0.076, 0.74, 6.5, 51], "600 K": [0.065, 0.65, 6.2, 51], "900 K": [0.062, 0.6, 5.9, 50]}, "conductivity_over_relaxation_time_by_axis_1e18_per_ohm_m_s": {"best conducting": {"300 K": [0.2, 2.0, 18, 140], "600 K": [0.18, 1.8, 17, 140], "900 K": [0.17, 1.7, 16, 130]}, "second": {"300 K": [0.018, 0.17, 1.3, 12], "600 K": [0.013, 0.13, 1.2, 13], "900 K": [0.012, 0.12, 1.2, 14]}, "third": {"300 K": [0.0098, 0.086, 0.31, 0.87], "600 K": [0.004, 0.038, 0.22, 1.1], "900 K": [0.0027, 0.024, 0.18, 1.5]}}, "undoped_seebeck_coefficient_microvolt_per_K": {"600 K": -600, "900 K": -460}, "undoped_seebeck_coefficient_with_scattering_by_density_of_states_microvolt_per_K": {"600 K": -960, "900 K": -679}, "undoped_seebeck_coefficient_by_axis_microvolt_per_K": {"best conducting": {"600 K": -838, "900 K": -638}, "second": {"600 K": 120, "900 K": 83}, "third": {"600 K": 832, "900 K": 698}}, "undoped_conductivity_over_relaxation_time_1e18_per_ohm_m_s": {"600 K": 0.0001, "900 K": 0.0089}, "undoped_conductivity_over_relaxation_time_by_axis_1e18_per_ohm_m_s": {"best conducting": {"600 K": 0.00025, "900 K": 0.022}, "second": {"600 K": 3.3e-05, "900 K": 0.0029}, "third": {"600 K": 2.5e-05, "900 K": 0.002}}, "undoped_carriers_of_each_sign_per_cm3": {"600 K": 1200000000000000.0, "900 K": 1.2e+17}, "fermi_level_above_the_conduction_band_bottom_eV": {"300 K": [-0.07, 0.0, 0.08, 0.39], "600 K": [-0.21, -0.08, 0.05, 0.39], "900 K": [-0.36, -0.18, 0.01, 0.39]}, "conductivity_mass_in_electron_masses": {"300 K": [0.37, 0.38, 0.43, 0.55], "600 K": [0.43, 0.44, 0.46, 0.56], "900 K": [0.47, 0.47, 0.48, 0.57]}, "seebeck_mass_in_electron_masses": {"300 K": [0.8, 0.83, 0.99, 0.59], "600 K": [0.92, 0.92, 0.94, 0.63], "900 K": [0.89, 0.89, 0.88, 0.67]}, "highest_power_factor_over_relaxation_time_1e10_W_per_m_K2_s": {"300 K": 9.7, "600 K": 23, "900 K": 34}, "doping_at_that_power_factor_per_cm3": {"300 K": 9e+19, "600 K": 2e+20, "900 K": 2e+20}, "seebeck_coefficient_at_that_power_factor_microvolt_per_K": {"300 K": -127, "600 K": -155, "900 K": -164}, "gap_of_these_bands_eV": 1.21}, "structure": {"cell": {"a": 11.244, "b": 4.07, "c": 10.275, "beta": 103.62}, "sites": [["Sb", "4i", 0.1147, 0, 0.388], ["Sb", "4i", 0.2014, 0, 0.8669], ["O", "4i", 0.2554, 0, 0.0689], ["Se", "4i", 0.4171, 0, 0.808], ["S", "4i", 0.3355, 0, 0.4125]], "relaxed_in": "r²SCAN+rVV10", "starting_structure": "a calculated one, made by putting other elements into a structure from the Materials Project or the Crystallography Open Database and relaxing it with the learned potential PET-OMat"}, "ground_state": {"method": "r²SCAN+rVV10", "program": "dft", "energy_above_hull_meV_per_atom": 3, "magnetic_order": "none"}, "notes_on_the_results": {"notes": ["The bands have a gap of 1.21 eV, against a gap of 1.25 eV without spin–orbit coupling.", "Within 0.3 eV of their bottom, the conduction bands have minima at the zone-boundary point k = (1, 0, −0.5) (one valley). Here k is in the reciprocal axes of the conventional cell. Valleys with a barrier of under 15 meV between them count as one. Where two bands cross, the interpolation can make the crossing look like a valley.", "The sums count the calculated bands' states within 1.2 eV of the band edges, with BoltzTraP2's limit on the Fermi function's argument (fd._FD_XMAX) set to 60. For the second set, our script finds the mean squared velocity at each energy in bins of 0.005 meV, on up to eight randomly shifted k-meshes.", "BoltzTraP2 interpolated the bands from 1,124 k-points that symmetry leaves distinct, and misses further points near the edges by about 1 meV. The crystal's lattice planes lie up to 10.0 Å apart, so each k-point near a band edge was put on a line of 12 across the zone, at right angles to those planes. As a check, the sums were repeated with lines of half as many, and with a Fourier series that is smoother from one line to the next, each time with other random shifts. That changes the given tables of Seebeck coefficients and conductivities by 2% or less, with a coefficient's size taken as at least 86 μV/K and at most 500.", "The undoped values hang on the gap, and the coefficient above all on the assumption that electrons and holes have the same relaxation time. At 600 K they hold only for a perfect crystal, since a real one's defects can outnumber so few carriers. At 300 K so few carriers cross the gap that they aren't given.", "The values without an axis are for grains of all orientations side by side. In so low a symmetry the axes are the conductivity's principal ones, which are found anew at each doping and temperature. It can conduct under 5% as well along the third as it does at best, so the coefficient there is of little use, and a few carriers of the other sign can set it."]}, "run_times": {"this_property": ["r²SCAN single point, 2 runs (10 atoms): 15 s (48 k-points) and 16 s (180 k-points) on 4 vCPUs (AMD EPYC).", "r²SCAN single point with band energies (10 atoms, 48 k-points, bands at 90 k-points): 9 s on 16 vCPUs (AMD EPYC).", "r²SCAN single point with band energies (10 atoms, 48 k-points, bands at 20 k-points): 14 s on 4 vCPUs (AMD EPYC).", "r²SCAN+SOC single point with band energies, 4 runs (10 atoms, 48 k-points): from 18 s (bands at 53 k-points) to 58 s (bands at 183 k-points) on 16 vCPUs (AMD EPYC), summing to 2.5 min.", "r²SCAN+SOC single point with band energies, 3 runs (10 atoms, 48 k-points): from 34 s (bands at 192 k-points) to 72 s (bands at 193 k-points) on 16 vCPUs (Intel Xeon), summing to 2.4 min.", "BoltzTraP2, band interpolation and Boltzmann transport, 3 runs (10 atoms, 9 bands): from 50 s (1,124 irreducible k-points) to 75 s (896 irreducible k-points) on 4 vCPUs (AMD EPYC), summing to 3.3 min.", "BoltzTraP2, band interpolation and search for valleys (10 atoms, 9 bands, 553 irreducible k-points): 16 s on 4 vCPUs (AMD EPYC).", "Together these used 98 vCPU-minutes."]}}